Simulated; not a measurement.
{"formula": "RbSrNbSe4", "space_group": "P2_1/m", "property": "relaxed structure and formation energy", "method": {"name": "r²SCAN+rVV10", "program": "dft"}, "notes": ["A learned potential took the relaxation's first steps, and DFT finished it. No distortion of lower symmetry was looked for, except any that an order of spins or orbitals brings, so the crystal may be unstable against one.", "The hull is built from a list of measured and predicted phases of these elements, in the same method. Most of those were relaxed by a learned potential and then loosely by DFT, which in a few left the potential's cell as it was.", "In our tests the cohesive energies of 22 transition metals missed by 0.4 eV per atom on average, and a compound carries its elements' errors in proportion.", "A label such as Se1 counts that element's sites, in the structure's order.", "Our list of phases has no other structure of this formula, so none was compared.", "The gap in r²SCAN+rVV10 is typically 20 to 30% too narrow, by our tests."], "values": {"formation_energy_eV_per_atom": -1.474, "energy_above_hull_meV_per_atom": 15, "cohesive_energy_eV_per_atom": 4.38, "band_gap_eV": 1.9, "gap_is_direct": false, "least_direct_gap_eV": 1.94, "density_g_per_cm3": 4.27, "volume_Å3_per_atom": 32.32, "magnetic_order": "none", "dimensions_of_bonding": 3, "is_polar": false, "nearest_neighbours_Å": {"Nb–Se": 2.39, "Sr–Se": 3.16, "Rb–Se": 3.44}, "neighbours": {"Rb": "8 Se at 3.44 to 3.72 Å", "Sr": "8 Se (6 at 3.16 to 3.24 and 2 at 3.76 Å) and 2 Nb at 3.74 and 3.81 Å [1 more Se at 4.31 Å]", "Nb": "4 Se (1 at 2.39 and 3 at 2.40 Å) [NbSe₄ tetrahedron, angles 102 to 112°]", "Se1": "1 Nb at 2.39 Å, 3 Sr (1 at 3.16 and 2 at 3.76 Å) and 1 Rb at 3.44 Å", "Se2": "1 Nb at 2.40 Å, 1 Sr at 3.16 Å and 3 Rb (1 at 3.47 and 2 at 3.72 Å)", "Se3": "1 Nb at 2.40 Å, 2 Sr at 3.17 and 3.24 Å and 2 Rb at 3.59 and 3.61 Å"}, "lowest_mixture_of_other_formulas": [{"formula": "Rb3NbSe4", "space_group": "Pnma", "share_of_atoms": 0.381, "formation_energy_eV_per_atom": -1.34, "structure_is_by_analogy": true}, {"formula": "SrSe", "space_group": "Fm-3m", "share_of_atoms": 0.286, "formation_energy_eV_per_atom": -2.388, "structure_is_from": "the Materials Project"}, {"formula": "NbSe3", "space_group": "P2_1/m", "share_of_atoms": 0.191, "formation_energy_eV_per_atom": -0.801, "structure_is_from": "the Materials Project"}, {"formula": "NbSe2", "space_group": "P6_3/mmc", "share_of_atoms": 0.143, "formation_energy_eV_per_atom": -1.009, "structure_is_from": "the Materials Project"}], "energy_above_that_mixture_meV_per_atom": 15}, "structure": {"cell": {"a": 7.142, "b": 7.143, "c": 9.336, "beta": 108.19}, "sites": [["Rb", "2e", 0.2263, 0.25, 0.4326], ["Sr", "2e", 0.2698, 0.25, 0.9506], ["Nb", "2e", 0.7087, 0.25, 0.8123], ["Se", "2e", 0.9031, 0.25, 0.0721], ["Se", "2e", 0.9102, 0.25, 0.6498], ["Se", "4f", 0.4867, 0.5112, 0.7659]], "relaxed_in": "r²SCAN+rVV10", "before_relaxation": {"source": "a calculated one from the Alexandria database", "space_group": "P2_1/m", "cell": {"a": 7.252, "b": 7.273, "c": 9.577, "beta": 107.58}, "sites": [["Rb", "2e", 0.229, 0.25, 0.4337], ["Sr", "2e", 0.2705, 0.25, 0.9513], ["Nb", "2e", 0.7135, 0.25, 0.8182], ["Se", "2e", 0.9055, 0.25, 0.0715], ["Se", "2e", 0.9155, 0.25, 0.6584], ["Se", "4f", 0.4938, 0.5098, 0.7733]]}}, "notes_on_the_results": {"notes": ["Through its 8 Se, Sr shares edges with 4 Sr and 4 Nb, and corners with 2 Sr. Through its 4 Se, Nb shares edges with 4 Sr. That count leaves out Rb.", "The formation energy is relative to bcc Rb, fcc Sr (ferromagnetic in r²SCAN+rVV10, unlike the real metal; the moments lower that metal by about 8 meV per Sr atom), bcc Nb and trigonal Se.", "The relaxed crystal is itself among the listed phases, one from Alexandria.", "No moments survive from a start with parallel spins.", "The band gap is indirect, from a point near k = (0.35, 0, 0.23) to Γ. The least direct gap lies at Γ. Here k is in the reciprocal axes of the conventional cell."], "on_the_method": {"known_error": "On compounds with a large volume per atom in our tests, it missed measured formation enthalpies by 0.06 eV per atom and volumes by 1.7% on average. Its competing phases and elements may have used any of our builds. Put on one zero, their energies agreed within 0.13 meV per atom in nine of ten, but about one magnetic run in fifty ended in another state."}}, "run_times": {"relaxation_and_ground_state": ["The learned potential PET-MAD, first guess at the structure, which DFT may not use (14 atoms): 15 s on 4 vCPUs (Intel Xeon).", "r²SCAN+rVV10 single point (14 atoms, 24 k-points, spin-polarised): 53 s on 4 vCPUs (Intel Xeon).", "r²SCAN+rVV10 single point (14 atoms, 90 k-points): 17 s on 16 vCPUs (Intel Xeon).", "r²SCAN+rVV10 relaxation (14 atoms, 24 k-points, 7 steps): 13 s on 16 vCPUs (Intel Xeon).", "r²SCAN+rVV10 single point with band energies, 3 runs (14 atoms, 24 k-points): from 10 s (bands at 23 k-points) to 30 s (bands at 76 k-points) on 16 vCPUs (Intel Xeon), summing to 53 s.", "r²SCAN+rVV10 single point with band energies (14 atoms, 24 k-points, bands at 10 k-points): 35 s on 4 vCPUs (Intel Xeon).", "Together these used 29 vCPU-minutes."]}}